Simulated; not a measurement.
{"formula": "Ba2LaMoO6", "space_group": "C2/m", "property": "electronic permittivity and Born charges", "method": {"name": "HSE06 perturbation theory, with the ions held, on the structure from r²SCAN+U (U = 2.7 eV on Mo), in its magnetic order and averaged over that order's domains", "program": "dft", "known_error": "In our tests of HSE06 on 15 magnetic insulators, beside four in which it gave no value or didn't finish, the electronic permittivity was typically 6% from the measured one, and no crystal's mean error was much over 10%, except in two compounds of Eu, whose values were 20 and 51% too high, but no tested crystal had a moment on a 4d or 5d metal."}, "notes": ["The indices and the reflectance, at normal incidence, hold well below the gap and above the vibrations, and the polarisability is by Clausius and Mossotti's relation. A single permittivity is a mean over directions, and the single index and the reflectance follow from the mean electronic permittivity. The principal indices are listed lowest first, and the birefringence is their spread.", "Tensors have x along a and y in the plane of a and b, and a Born tensor is that of the atom at its site's listed position, with a row for each direction of the field. An element's sites are numbered in the structure's order.", "The structure's stability wasn't tested in HSE06.", "The remaining notes are on the crystal's structure and ground state.", "The gap in r²SCAN+U may be too narrow, but a U on Mo or W can also open a gap in a crystal that is really a metal.", "r²SCAN+U can choose the wrong magnetic order, or give one to a crystal that really has none.", "A U can give moments to a compound with one d electron that really has none, as it does the metal SrVO₃, and VO₂, whose ions really pair."], "caution": "Some of these results are doubtful; see the notes after them.", "values": {"electronic_permittivity": 4.56, "refractive_index": 2.14, "principal_refractive_indices": [2.118, 2.141, 2.149], "birefringence": 0.031, "reflectance_below_the_gap": 0.131, "electronic_polarisability_Å3_per_formula_unit": 20.7, "electronic_permittivity_tensor": [[4.5, 0, -0.03], [0, 4.58, 0], [-0.03, 0, 4.61]], "born_charges_e": [{"site": "Ba", "mean": 2.71, "tensor": [[2.71, 0, 0.05], [0, 2.66, 0], [-0.05, 0, 2.74]]}, {"site": "La", "mean": 5.0, "tensor": [[4.75, 0, -0.51], [0, 4.95, 0], [0.34, 0, 5.31]]}, {"site": "Mo", "mean": 6.7, "tensor": [[6.94, 0, 0.73], [0, 6.24, 0], [0.61, 0, 6.92]]}, {"site": "O1", "mean": -2.92, "tensor": [[-3.6, 0, -1.61], [0, -1.69, 0], [-1.65, 0, -3.47]]}, {"site": "O2", "mean": -2.82, "tensor": [[-2.48, 1.01, 0.72], [0.96, -3.28, -1.13], [0.61, -1.07, -2.69]]}]}, "structure": {"cell": {"a": 10.435, "b": 6.107, "c": 6.168, "beta": 125.54}, "sites": [["Ba", "4i", 0.2471, 0, 0.7376], ["La", "2a", 0, 0, 0], ["Mo", "2d", 0, 0.5, 0.5], ["O", "4i", 0.2807, 0, 0.2126], ["O", "8j", 0.0385, 0.2666, 0.3105]], "relaxed_in": "r²SCAN+U (U = 2.7 eV on Mo)", "starting_structure": "a calculated one, made by putting other elements into a structure from the Materials Project or the Crystallography Open Database and relaxing it with the learned potential PET-OMat"}, "ground_state": {"method": "r²SCAN+U", "program": "dft", "energy_above_hull_meV_per_atom": 16, "magnetic_order": "antiferromagnetic"}, "notes_on_the_results": {"notes": ["Where the gap without exact exchange is narrow or closed, as it is here, HSE06's electronic permittivity can be far off."]}, "run_times": {"this_property": ["HSE06 single point (20 atoms, 24 k-points, spin-polarised): 7.9 min on 16 vCPUs (Intel Xeon).", "HSE06 DFPT permittivity and Born charges with their ground state (20 atoms, 24 k-points, further k-points of its own for the field's response, spin-polarised): 13 min on 32 vCPUs (Intel Xeon).", "Together these used 9.2 vCPU-hours."]}}